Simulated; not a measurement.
{"formula": "SrAl2O4", "space_group": "P6_3", "property": "elastic stiffness", "method": {"name": "r²SCAN, from the stresses under strains of about 1% with the atoms relaxed, at 0 K", "program": "dft", "known_error": "In our tests of r²SCAN on semiconductors and insulators without moments, the bulk modulus was typically 6% from the measured one (167 crystals), and the shear modulus 4%, mostly too high (57)."}, "notes": ["The constants are the independent ones, in Voigt's notation, with x along a and y in the plane of a and b.", "The first three moduli are a polycrystal's, as Hill's means of Reuss's and Voigt's bounds, and they give the sound speeds and the Debye temperature. The hydrostatic bulk modulus is a single crystal's, in the limit of zero pressure. The minimum conductivity is Cahill's estimate of what vibrations alone would carry in the same solid fully disordered, at high temperature, and isn't the crystal's.", "An elastically stable crystal can still have unstable vibrations.", "The remaining notes are on the crystal's structure and ground state.", "A real form can lie above another if it is made at high pressure or temperature. DFT can also misrank two forms, as r²SCAN puts rutile above anatase, and hcp Co above bcc.", "The gap in r²SCAN is typically 20 to 30% too narrow, by our tests."], "caution": "The crystal's structure or ground state is in some doubt; see the notes after the results.", "values": {"bulk_modulus_GPa": 88.3, "shear_modulus_GPa": 46.4, "young_modulus_GPa": 118, "poisson_ratio": 0.28, "elastically_stable": true, "elastic_constants_GPa": {"C11": 164, "C12": 78.2, "C13": 46.6, "C33": 135, "C44": 46.6}, "density_g_per_cm3": 3.55, "hydrostatic_bulk_modulus_GPa": 87.0, "bulk_modulus_bounds_GPa": [87.0, 89.5], "shear_modulus_bounds_GPa": [46.1, 46.7], "universal_anisotropy_index": 0.09, "bulk_over_shear_modulus": 1.9, "young_moduli_along_x_y_z_GPa": [122, 122, 117], "linear_compressibilities_along_x_y_z_per_TPa": [3.11, 3.11, 5.27], "longitudinal_sound_speed_km_per_s": 6.5, "transverse_sound_speed_km_per_s": 3.61, "mean_sound_speed_km_per_s": 4.02, "debye_temperature_K": 500, "minimum_lattice_thermal_conductivity_W_per_m_K": 1.3}, "structure": {"cell": {"a": 8.903, "c": 8.402}, "sites": [["Sr", "2a", 0, 0, 0], ["Sr", "2b", "1/3", "2/3", 0.0166], ["Sr", "2b", "1/3", "2/3", 0.4787], ["Al", "6c", 0.016, 0.3392, 0.3125], ["Al", "6c", 0.02, 0.3364, 0.7049], ["O", "6c", 0.0937, 0.5515, 0.2401], ["O", "6c", 0.0945, 0.3676, 0.5083], ["O", "6c", 0.1112, 0.2309, 0.2207], ["O", "6c", 0.2083, 0.4183, 0.8214]], "relaxed_in": "r²SCAN", "starting_structure": "a calculated one from the Materials Project"}, "ground_state": {"method": "r²SCAN", "program": "dft", "energy_above_hull_meV_per_atom": 7, "magnetic_order": "none"}, "notes_on_the_results": {"notes": ["The remaining notes are on the crystal's structure and ground state.", "The crystal lies 7 meV per atom above another structure of this formula, a measured one (COD 2002284) in space group P2_1."]}, "run_times": {"this_property": ["r²SCAN relaxation in a fixed cell for the elastic constants, 5 runs (42 atoms, 4×4×4 k-mesh): from 78 s (4 steps) to 7.0 min (6 steps) on 16 vCPUs, summing to 18 min."]}}